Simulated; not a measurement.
{"formula": "Ba2Pd4InBi3", "space_group": "P-4m2", "property": "Bader charges", "method": {"name": "r²SCAN+rVV10, with Bader's analysis of the density", "program": "our DFT code", "known_error": "In our tests on over 100 crystals, our DFT code's and VASP's mean charges of an element differed by 0.01 e in the median, and by about 0.3 e at most, in perchlorates, where our DFT code's match a calculation with all the electrons."}, "notes": ["Sites are numbered by element in the order of the structure's list, and are given only where an element's atoms differ by 0.05 e or more.", "A Bader charge is not an oxidation state: in a salt it's usually smaller, and in an alloy it also counts how the atoms share the space.", "Our own script averages the atoms' charges, and gives any maximum of the density on a bond between two like atoms of a non-metal or metalloid to those atoms.", "Electrons between the atoms, as in an electride, count as an atom's unless the density has a maximum there.", "The values leave out spin–orbit coupling."], "values": {"mean_charges_e": {"Ba": 1.28, "Pd": -0.67, "In": 0.29, "Bi": -0.06}, "charges_of_unlike_sites_e": {"Pd1": -0.54, "Pd2": -0.54, "Pd3": -0.79}, "mean_basin_volumes_Å3": {"Ba": 26.9, "Pd": 23.5, "In": 23.1, "Bi": 28.1}}, "structure": {"cell": {"a": 4.824, "c": 10.955}, "sites": [["Ba", "2g", 0, 0.5, 0.2423], ["Pd", "1a", 0, 0, 0], ["Pd", "1b", 0.5, 0.5, 0], ["Pd", "2g", 0, 0.5, 0.6243], ["In", "1c", 0.5, 0.5, 0.5], ["Bi", "1d", 0, 0, 0.5], ["Bi", "2g", 0, 0.5, 0.8756]], "relaxed_in": "r²SCAN+rVV10", "starting_structure": "a calculated one from the Alexandria database"}, "ground_state": {"method": "r²SCAN+rVV10", "program": "our DFT code", "energy_above_hull_meV_per_atom": 47, "magnetic_order": "none"}, "run_times": {"this_property": ["Our DFT code, r²SCAN+rVV10 single point with Bader charges (10 atoms, 384 k-points): 60 s on 4 vCPUs (AMD EPYC)."]}}